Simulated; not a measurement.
{"material": "amorphous Si₉₂N₈ at 2.439 g/cm³", "nominal_atomic_percent": {"N": 8.0, "Si": 92.0}, "how_its_cells_were_made": "Learned potentials (NEPs) cooled 6 melts of about 100 atoms (starting temperature 2400 to 3200 K) at 5.6 to 310 K/ps, at the stated density. Of several coolings of each, the amorphous one of lowest energy was annealed by the learned potential PET-MAD. The amorphous ones were 5 from NEP89 and 1 from the NEP fitted to PBEsol. VASP, in r²SCAN+rVV10 without spin, then relaxed each glass's atoms at 0 K. Springs hindered gas molecules from forming while it was hot. The density is an input. So fast a quench leaves far more dangling bonds than a real film has, and the composition may really crystallise or unmix.", "cell": "Number 6 of 6. One cell's values scatter about the glass's.", "atoms_in_the_cell": {"N": 8, "Si": 92}, "structure": {"method": "A learned potential's quench, last relaxed in r²SCAN+rVV10 by our DFT code.", "cubic_cell_side_angstrom": 12.244, "positions_angstrom": {"N": [[7.08, 9.09, 12.24], [7.36, 1.91, 4.2], [7.79, 4.48, 11.83], [11.31, 11.45, 11.11], [9.85, 6.43, 5.63], [0.29, 1.67, 10.59], [8.28, 4.57, 4.21], [1.63, 11.51, 10.32]], "Si": [[4.78, 11.55, 1.51], [5.77, 2.53, 3.62], [11.26, 8.92, 7.82], [11.06, 10.71, 3.59], [4.08, 9.03, 8.0], [2.68, 4.29, 1.44], [11.5, 5.39, 1.58], [5.95, 6.2, 2.12], [10.78, 5.88, 10.39], [11.97, 9.14, 2.2], [2.09, 5.57, 8.46], [12.07, 11.1, 7.27], [6.55, 10.86, 6.81], [4.64, 0.54, 9.96], [6.44, 7.48, 0.28], [1.19, 3.6, 7.49], [10.45, 2.13, 5.87], [2.26, 10.02, 10.99], [5.03, 3.46, 7.0], [1.37, 0.64, 1.23], [5.79, 9.02, 3.94], [0.72, 8.51, 9.68], [5.08, 1.57, 1.56], [2.04, 2.85, 5.34], [4.66, 5.08, 0.5], [11.12, 3.72, 7.46], [4.45, 11.88, 5.95], [4.46, 10.99, 11.48], [1.58, 11.97, 8.63], [8.35, 3.05, 5.12], [6.3, 9.73, 10.81], [9.96, 0.21, 2.52], [6.16, 4.18, 11.21], [8.64, 12.01, 0.65], [11.01, 5.18, 5.71], [6.45, 1.96, 10.52], [2.67, 11.2, 2.41], [11.77, 1.67, 2.35], [3.36, 2.47, 10.38], [7.14, 1.53, 0.45], [7.95, 8.18, 3.29], [5.67, 8.83, 6.27], [0.85, 6.22, 10.38], [1.65, 9.68, 1.03], [3.78, 11.46, 8.12], [5.04, 5.39, 5.72], [7.49, 10.7, 9.02], [4.25, 1.94, 5.42], [5.14, 7.93, 9.79], [9.37, 9.24, 9.16], [8.53, 11.34, 5.78], [9.34, 9.53, 4.64], [2.72, 7.68, 1.19], [1.3, 5.9, 0.5], [3.04, 2.22, 0.52], [1.39, 1.99, 9.25], [2.05, 7.9, 7.73], [10.68, 8.0, 5.72], [10.08, 3.77, 9.59], [8.09, 9.8, 1.21], [8.3, 3.51, 0.96], [0.04, 5.48, 3.78], [0.16, 1.62, 4.62], [8.9, 0.31, 9.04], [4.27, 7.5, 2.98], [5.83, 5.7, 9.46], [10.27, 8.89, 0.65], [6.71, 6.81, 6.26], [0.53, 0.09, 11.33], [10.08, 6.63, 0.31], [6.59, 10.91, 2.82], [4.03, 4.33, 8.96], [10.13, 0.12, 7.12], [2.05, 8.37, 5.39], [3.28, 6.44, 4.75], [8.95, 6.95, 9.48], [7.62, 5.69, 8.01], [4.24, 7.2, 11.78], [7.36, 3.5, 7.2], [8.39, 6.25, 4.7], [11.02, 2.34, 11.13], [10.73, 3.29, 1.03], [11.04, 9.74, 10.86], [0.49, 11.56, 5.08], [0.15, 7.79, 4.12], [8.06, 6.18, 11.58], [8.01, 0.32, 3.89], [2.67, 10.66, 4.73], [9.94, 0.27, 11.09], [7.12, 4.36, 2.89], [8.17, 2.48, 9.07], [2.19, 4.62, 3.79]]}}, "density": {"method": "It's an input.", "g_per_cm3": 2.44}, "pressure": {"method": "The static pressure at that density, in r²SCAN+rVV10 by our DFT code.", "known_error": "It was within 1.5 GPa of VASP's in 19 films. It depends on the quench, and isn't a prediction of a deposited film's stress.", "gpa": 1.9}, "thermal_conductivity": {"method": "Calculated by the harmonic theory of Allen and Feldman, in r²SCAN+rVV10 without spin, by our plane-wave PAW DFT code. That relaxed the cell's atoms again at its volume, to 0.003 eV/Å, and found its force constants by perturbation theory, at 500 eV and the k-point (¼, ¼, ¼). They were interpolated to 4×4×4 wavevectors. The long-ranged forces of the Born charges are left out in this cell, where the filled and empty levels at that k-point, which may be a defect's, lie within 0.5 eV, and the levels there are smeared by 0.05 eV. A mode's diffusivity sums its couplings to the others by the heat flux, and we gave that sum's delta function a Gaussian's standard deviation of 1.2 meV, which is four spacings of the lower half of the modes. The modes have Bose–Einstein statistics, and the structure is frozen at every temperature. Anharmonicity, the long free paths of sound waves, any electrons' heat and a film's interfaces are left out.", "known_error": "It failed its check, and can read far too low. For 17 films of silicon nitride, silicon and carbon at room temperature, it gave a median 0.7 of the measured value, and 0.4 to 1.0 for eight in ten. It told them apart no better than one constant does. Hydrogenated silicon came out at a third of the measured value, and a bulk diamond-like carbon at under a tenth. Three carbon films read 0.8 to 1.5 at room temperature, and 0.4 to 0.9 at 100 K.", "cautions": ["Some of these results are doubtful; see the notes after them."], "at_300_k_w_per_m_k": 0.833, "along_x_y_and_z_at_300_k_w_per_m_k": [0.8, 0.857, 0.843], "by_temperature_w_per_m_k": {"100 K": 0.485, "150 K": 0.649, "200 K": 0.743, "250 K": 0.799, "300 K": 0.833, "400 K": 0.872, "500 K": 0.891, "600 K": 0.902}, "notes_on_the_results": {"cautions": ["In this cell, halving or doubling the Gaussian changes the value at 300 K by 12%.", "In this cell, halving or doubling the Gaussian changes the value at 100 K by 18%."]}}, "run_times": ["r²SCAN+rVV10 relaxation, perturbation theory and Allen–Feldman sums in our DFT code (100 atoms): 763 s on 16 vCPUs (AMD EPYC)."]}